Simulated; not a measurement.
{"formula": "Ti2Sn", "space_group": "Cmcm", "property": "Mössbauer parameters", "of": {"nucleus": "119Sn"}, "method": {"name": "r²SCAN", "program": "dft", "known_error": "In our tests its isomer shifts missed 27 measured ones by 0.12 mm/s on average, and its splittings were typically a quarter off, and too large for tin(II)."}, "notes": ["The parameters are for atoms at rest. Velocities are for the γ ray of 23.87 keV. The splitting has the sign of eQVzz, for the excited level's tabulated quadrupole moment Q of −132 mb (Stone, IAEA, INDC(NDS)-0833, 2021).", "The hyperfine field rests on the calculated magnetic order, leaves out its orbital and dipolar parts, and isn't given as a value. At Sb in Pd₂MnSb it was 15% too large (Phys. Rev. C 13, OSTI 7362589).", "The isomer shift is against CaSnO₃ or SnO₂, from the density at the nucleus by a straight line that is fitted to the measured shifts of 27 sites. How well it ranks similar crystals hasn't been tested.", "Spin–orbit coupling is left out, which can move the gradients at and beside Sn. In our tests it moved some heavy elements' by next to nothing, and Bi's in Bi₂Se₃ by over half.", "The gradients are those of the magnetic state, whose order, uneven filling of the orbitals or slight distortion can give a site a gradient or an asymmetry that the structure's symmetry forbids.", "Where the asymmetry is near 1, the signs and Vzz's axis say little.", "The remaining notes are on the crystal's structure and ground state.", "r²SCAN can give a metal moments that are too large, or that the real one lacks, and can choose the wrong order."], "structure": {"cell": {"a": 3.626, "b": 13.944, "c": 4.416}, "sites": [["Ti", "4c", 0, 0.0697, 0.25], ["Ti", "4c", 0, 0.739, 0.25], ["Sn", "4c", 0, 0.3979, 0.25]], "relaxed_in": "r²SCAN", "starting_structure": "a calculated one from the Open Quantum Materials Database"}, "values": {"sites": {"Sn": {"isomer_shift_mm_per_s": 1.65, "quadrupole_splitting_mm_per_s": 0.36, "Vzz_1e21_V_per_m2": -3.86, "asymmetry": 0.9, "Vzz_axis": "along c", "contact_hyperfine_field_T": null}}}, "ground_state": {"method": "r²SCAN", "program": "dft", "energy_above_hull_meV_per_atom": 26, "magnetic_order": "ferrimagnetic"}, "notes_on_the_results": {"notes": ["At Sn the calculation gives a contact hyperfine field of size 10.0 T.", "By Löwdin's projections, Sn's valence shell holds 1.39 s and 3.29 p electrons, of which the p orbital along the axis of Vzz holds 1.13 electrons, and the two across it 1.08 each on average. These counts move charge from anions to cations, so they compare only between sites with like neighbours, and to about 0.03 electron. In our tests an imbalance of under 0.2 electron followed the gradient poorly. In a few test crystals an s electron was worth about +3.6 mm/s of shift, and a p electron −0.4.", "The remaining notes are on the crystal's structure and ground state.", "The crystal lies 26 meV per atom above another structure of this formula, a measured one (COD 1527932) in space group P6_3/mmc."]}, "run_times": {"this_property": ["r²SCAN single point with electric field gradients, 2 runs (6 atoms, spin-polarised): 42 s (1,728 k-points) and 84 s (3,600 k-points) on 16 vCPUs (Intel Xeon).", "r²SCAN single point (6 atoms, 960 k-points, spin-polarised): 79 s on 16 vCPUs (Intel Xeon).", "Together these used 55 vCPU-minutes."]}}